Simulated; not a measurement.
{"formula": "Ca3PbF2", "space_group": "Cmcm", "property": "elastic stiffness", "method": {"name": "r²SCAN, from the stresses under strains of about 1% with the atoms relaxed, at 0 K", "program": "dft", "known_error": "In our tests of r²SCAN on semiconductors and insulators without moments, the bulk modulus was typically 6% from the measured one (167 crystals), and the shear modulus 4%, mostly too high (57)."}, "notes": ["The constants are the independent ones, in Voigt's notation, with x along a and y in the plane of a and b.", "The first three moduli are a polycrystal's, as Hill's means of Reuss's and Voigt's bounds, and they give the sound speeds and the Debye temperature. The hydrostatic bulk modulus is a single crystal's, in the limit of zero pressure. The minimum conductivity is Cahill's estimate of what vibrations alone would carry in the same solid fully disordered, at high temperature, and isn't the crystal's.", "An elastically stable crystal can still have unstable vibrations.", "The values leave out spin–orbit coupling.", "The remaining notes are on the crystal's structure and ground state.", "Without spin–orbit coupling, the gap in r²SCAN of a compound of Pb, Bi or Po can be far wider than the real one, as it is in PbTe and Bi₂Te₃.", "With spin–orbit coupling a gap in r²SCAN is usually too narrow, so it needn't be nearer the real one than the gap without."], "values": {"bulk_modulus_GPa": 43.4, "shear_modulus_GPa": 27.3, "young_modulus_GPa": 67.8, "poisson_ratio": 0.24, "elastically_stable": true, "elastic_constants_GPa": {"C11": 72.4, "C12": 27.1, "C13": 27.6, "C22": 64.4, "C23": 28.2, "C33": 92.4, "C44": 29.7, "C55": 36.9, "C66": 24.3}, "density_g_per_cm3": 4.37, "hydrostatic_bulk_modulus_GPa": 43.0, "bulk_modulus_bounds_GPa": [43.0, 43.9], "shear_modulus_bounds_GPa": [26.7, 27.9], "universal_anisotropy_index": 0.25, "bulk_over_shear_modulus": 1.59, "young_moduli_along_x_y_z_GPa": [57.9, 50.4, 76.0], "linear_compressibilities_along_x_y_z_per_TPa": [8.09, 9.74, 5.43], "longitudinal_sound_speed_km_per_s": 4.27, "transverse_sound_speed_km_per_s": 2.5, "mean_sound_speed_km_per_s": 2.77, "debye_temperature_K": 290, "minimum_lattice_thermal_conductivity_W_per_m_K": 0.64}, "structure": {"cell": {"a": 9.006, "b": 11.647, "c": 5.293}, "sites": [["Ca", "4c", 0, 0.1107, 0.25], ["Ca", "8g", 0.2017, 0.387, 0.25], ["Pb", "4c", 0, 0.6945, 0.25], ["F", "8e", 0.1526, 0, 0]], "relaxed_in": "r²SCAN", "starting_structure": "a calculated one from the Alexandria database"}, "ground_state": {"method": "r²SCAN", "program": "dft", "energy_above_hull_meV_per_atom": 5, "magnetic_order": "none"}, "run_times": {"this_property": ["r²SCAN relaxation in a fixed cell for the elastic constants, 7 runs (12 atoms, 72 k-points): from 6 s to 29 s (both of those: 4 steps) on 16 vCPUs, summing to 91 s."]}}